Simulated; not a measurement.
{"formula": "Ba3ZnTa2O9", "space_group": "P-3m1", "property": "dielectric response", "method": {"name": "r²SCAN perturbation theory, at 0 K", "program": "dft", "known_error": "In our tests against measurements, in r²SCAN, electronic permittivities under 5, in transition metals' compounds, were typically 10% off (4 crystals), and static ones from 20 to 40 were 16% off (20, mostly measured at room temperature)."}, "notes": ["The indices and the reflectance, at normal incidence, hold well below the gap and above the vibrations, and the polarisability is by Clausius and Mossotti's relation. A single permittivity is a mean over directions, and the single index and the reflectance follow from the mean electronic permittivity. The principal indices are listed lowest first, and the birefringence is their spread.", "Tensors have x along a and y in the plane of a and b, and a Born tensor is that of the atom at its site's listed position, with a row for each direction of the field. An element's sites are numbered in the structure's order.", "The listed frequencies are harmonic, at Γ and transverse, with each degenerate set given once. Stability away from Γ wasn't calculated.", "The values leave out spin–orbit coupling.", "The remaining notes are on the crystal's structure and ground state.", "In a wide-gap oxide of Ti, V, Nb, Ta, Mo or W, the gap in r²SCAN is typically 0 to 15% below the measured edge of absorption, by our tests.", "With spin–orbit coupling a gap in r²SCAN is usually too narrow, so it needn't be nearer the real one than the gap without."], "structure": {"cell": {"a": 5.784, "c": 7.115}, "sites": [["Ba", "1a", 0, 0, 0], ["Ba", "2d", "1/3", "2/3", 0.3384], ["Zn", "1b", 0, 0, 0.5], ["Ta", "2d", "1/3", "2/3", 0.8245], ["O", "3e", 0.5, 0, 0], ["O", "6i", 0.1724, 0.8276, 0.6765]], "relaxed_in": "r²SCAN", "starting_structure": "a calculated one from the Materials Project"}, "values": {"static_permittivity": 35.3, "electronic_permittivity": 4.46, "ionic_permittivity": 30.8, "refractive_index": 2.11, "principal_refractive_indices": [2.099, 2.119, 2.119], "birefringence": 0.02, "reflectance_below_the_gap": 0.128, "electronic_polarisability_Å3_per_formula_unit": 26.4, "static_permittivity_tensor": [[38.2, 0, 0], [0, 38.2, 0], [0, 0, 29.4]], "electronic_permittivity_tensor": [[4.49, 0, 0], [0, 4.49, 0], [0, 0, 4.41]], "born_charges_e": [{"site": "Ba1", "mean": 2.75, "tensor": [[2.98, 0, 0], [0, 2.98, 0], [0, 0, 2.3]]}, {"site": "Ba2", "mean": 2.79, "tensor": [[2.68, 0, 0], [0, 2.68, 0], [0, 0, 3.01]]}, {"site": "Zn", "mean": 3.02, "tensor": [[2.98, 0, 0], [0, 2.98, 0], [0, 0, 3.1]]}, {"site": "Ta", "mean": 6.59, "tensor": [[6.74, 0, 0], [0, 6.74, 0], [0, 0, 6.3]]}, {"site": "O1", "mean": -2.95, "tensor": [[-1.9, 0, 0], [0, -4.08, -1.64], [0, -1.41, -2.88]]}, {"site": "O2", "mean": -2.61, "tensor": [[-2.97, 0.58, -0.73], [0.58, -2.3, 0.42], [-0.78, 0.45, -2.56]]}], "infrared_active_frequencies_cm-1": [95, 107, 129, 131, 149, 164, 180, 214, 259, 272, 407, 427, 514, 559, 612, 812], "permittivity_that_each_adds": [0.0, 1.1, 1.48, 1.72, 6.48, 4.14, 5.47, 6.29, 0.67, 2.29, 0.0, 0.01, 0.44, 0.4, 0.32, 0.0], "other_optical_frequencies_cm-1": [98, 102, 153, 160, 174, 210, 255, 260, 372, 422, 545, 794], "highest_polar_longitudinal_frequency_cm-1": 812}, "measured": ["Measured: highest zone-centre phonon 806 cm⁻¹ (polycrystal, Raman).", "Measured: static permittivity 28 (polycrystal, microwave permittivity).", "Measured: static permittivity 30.2 (perovskite, hexagonal cell, ceramic, at 12 GHz, sintered 1650 C, 2 h).", "Measured: static permittivity 29 (perovskite, ceramic, microwave, 7 GHz)."], "ground_state": {"method": "r²SCAN", "program": "dft", "energy_above_hull_meV_per_atom": 0, "magnetic_order": "none"}, "notes_on_the_results": {"notes": ["Of the 30.8 that the ions add to the mean permittivity, 6.48 comes from the vibration at 149 cm⁻¹ (kinetic energy 45% Zn, 41% O and 12% Ba), 6.29 from that at 214 cm⁻¹ (56% O, 28% Ta and 14% Zn) and 5.47 from that at 180 cm⁻¹ (83% O and 16% Zn). The lowest vibration that adds 0.1 or more is at 107 cm⁻¹ (83% Ba), and adds 1.10. The polar vibrations' mean frequency, weighted by what each adds and taken over inverse squares, is 169 cm⁻¹.", "The lowest optical vibration's kinetic energy is 86% Ba, and the highest one's 100% O.", "The structure's symmetry forbids piezoelectricity."]}, "run_times": {"this_property": ["r²SCAN DFPT Γ-point phonons, permittivity and Born charges with their ground state (15 atoms, 4×4×4 k-mesh, further k-points of its own for the field's response): 25 s on 16 vCPUs (AMD EPYC)."]}}